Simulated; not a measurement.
{"conductor": "CoSi (B20)", "space_group": "P2_13 (198)", "shape": "a free-standing (111) film whose faces are the two unlike sides of one cut, with the upper ending in Co that, as cut, lies 0.71 Å above the next layer, of Si", "atoms_in_the_bare_cut's_repeat": "Co20Si20", "nominal_thickness_nm_at_r²SCAN's_lattice": 1.27, "series": ["The (111) films of CoSi (B20) whose faces are the two unlike sides of one cut, with the upper ending in Co that, as cut, lies 0.71 Å above the next layer, of Si", "Conductors' bare films of about 1.15 nm in thickness"], "about": "The ballistic conductance counts the channels that are open along the current, with the atoms at rest. It's the most that this perfect periodic structure could pass, with ideal contacts, and isn't a resistivity: a real line conducts far less once it's longer than a mean free path, and roughness can scatter its surface's states most.", "method": "Plane-wave PAW DFT in VASP, in r²SCAN, PBEsol and RPBE, at 450 eV, with the datasets Si and Co, about 15 Å of vacuum and no dipole correction. The structure is r²SCAN's, and in PBEsol and RPBE it's scaled evenly to that method's own bulk volume, without being relaxed again. The self-consistent run, which gives the work function, has a Gaussian smearing of 0.06 eV, and k-points that span 60 Å or more. In its fixed potential we took the bands and their slopes at 68 k-points in r²SCAN. Our own script then continued each level linearly across its cell of that mesh, found the chemical potential at 300 K, and averaged the number of open channels over the electrons' energies. The bulk's values are calculated likewise, along the same direction. The nominal thickness is that of a layer that holds the conductor's atoms at the bulk's mean volume for an atom. The excess energy is at 0 K, over as much of the bulk crystal as its atoms make. 1 fΩ m² is 10⁻¹⁵ Ω m², and one quantum is 77.5 µS.", "structure_found_by": "It's a flat cut through the crystal. It keeps r²SCAN's bulk lattice along its plane, in the shortest repeat. PBEsol relaxed all its atoms, both as cut and from a shaken start with no symmetry. The shaken one ended no lower, to within 11 meV, so r²SCAN then relaxed the other. Longer repeats and other packings weren't searched, so it needn't be the lowest form, and a real film might reconstruct or break up. r²SCAN's relaxation has 0.1 eV of smearing, and k-points that span 40 Å or more. With those it also tried a start with parallel moments and one with mixed signs. The cell is 0.539 eV lower with moments, so it was relaxed again with them, and the other methods start from those. Each method's final run also started from larger moments, whose state is taken, with no further relaxation, if it's over 3 meV lower. Another magnetic order may be lower still.", "tests": "Our sums gave free electrons' exact conductance within 1% in one, two and three dimensions, but they can miscount at a node or a small gap, usually upwards, unless the mesh there is very fine. Several metals' bulk conductances are within about 1% of those that a second code, our DFT code, gave by another method, and CoSi's and CuAl2's within 3%. A finer mesh moved most tested bulks' by at most about 1%. In seven films, of Cu, Ru, Mo, NiAl, MoP, CoSi and NbAs, a cutoff of 600 eV, 5 Å more vacuum, denser k-points or a finer mesh for the bands moved r²SCAN's conductance by at most 1.1%, its excess energy by 0.4% and its work function by 0.03 eV (0.7%). ", "lab_check": "The conductance hasn't been checked against measurements. The work functions missed our check, on 24 clean faces of ten elements, in films of 1.5 nm or more, against Derry, Kern and Worth's recommended values (as arXiv:1902.07811 quotes them). On average r²SCAN's were 0.28 eV (5.9%) off, PBEsol's 0.20 eV (4.2%) and RPBE's 0.41 eV (8.7%), mostly too low, where our mark was 5%. Their changes between faces were 38 to 43% off, against a mark of 35%, though about 89% had the right sign.", "doubts": ["Some of these results are doubtful; see the notes after them."], "results": {"r²SCAN": {"ballistic_conductance_along": {"[10-1]": {"in_quanta_of_2e2_over_h_per_nm_of_width": 1.11, "per_area_of_the_cross_section_per_fOhm_m2": 0.0678, "the_bulk's_per_fOhm_m2": 0.0659, "over_the_bulk's": 1.03, "quanta_with_the_chemical_potential_shifted_by_eV": {"-0.2": 2.41, "-0.1": 1.55, "+0.1": 1.35, "+0.2": 2.99}, "percent_in_the_up_spin": 99, "conductivity_over_the_bulk's_if_all_states_had_one_lifetime": 0.909}, "[1-21]": {"in_quanta_of_2e2_over_h_per_nm_of_width": 1.1, "per_area_of_the_cross_section_per_fOhm_m2": 0.0671, "the_bulk's_per_fOhm_m2": 0.0665, "over_the_bulk's": 1.01, "quanta_with_the_chemical_potential_shifted_by_eV": {"-0.2": 2.41, "-0.1": 1.55, "+0.1": 1.35, "+0.2": 3.01}, "percent_in_the_up_spin": 99, "conductivity_over_the_bulk's_if_all_states_had_one_lifetime": 0.909}}, "density_of_states_at_the_chemical_potential_per_eV_and_atom_of_the_conductor": 0.149, "the_bulk's_density_of_states": 0.141, "mean_of_the_two_faces'_work_functions_eV": 4.87, "excess_energy_eV_per_atom": 0.246, "excess_energy_per_nominal_surface_J_m2": 2.37, "moments_in_the_atoms'_spheres_muB": {"least": -0.53, "most": 0.85, "sum": 6.42}}, "PBEsol": {"lengths_scaled_by": 1.0007, "ballistic_conductance_along": {"[10-1]": {"in_quanta_of_2e2_over_h_per_nm_of_width": 3.35, "per_area_of_the_cross_section_per_fOhm_m2": 0.205, "the_bulk's_per_fOhm_m2": 0.0761, "over_the_bulk's": 2.7, "quanta_with_the_chemical_potential_shifted_by_eV": {"-0.2": 3.64, "-0.1": 3.05, "+0.1": 2.54, "+0.2": 2.48}, "percent_in_the_up_spin": 38, "conductivity_over_the_bulk's_if_all_states_had_one_lifetime": 1.63}, "[1-21]": {"in_quanta_of_2e2_over_h_per_nm_of_width": 3.36, "per_area_of_the_cross_section_per_fOhm_m2": 0.206, "the_bulk's_per_fOhm_m2": 0.0768, "over_the_bulk's": 2.68, "quanta_with_the_chemical_potential_shifted_by_eV": {"-0.2": 3.61, "-0.1": 3.04, "+0.1": 2.55, "+0.2": 2.45}, "percent_in_the_up_spin": 38, "conductivity_over_the_bulk's_if_all_states_had_one_lifetime": 1.63}}, "density_of_states_at_the_chemical_potential_per_eV_and_atom_of_the_conductor": 0.628, "the_bulk's_density_of_states": 0.159, "mean_of_the_two_faces'_work_functions_eV": 4.91, "excess_energy_eV_per_atom": 0.282, "excess_energy_per_nominal_surface_J_m2": 2.71, "moments_in_the_atoms'_spheres_muB": {"least": -0.05, "most": 0.35, "sum": 2.95}}, "RPBE": {"lengths_scaled_by": 1.0161, "ballistic_conductance_along": {"[10-1]": {"in_quanta_of_2e2_over_h_per_nm_of_width": 2.54, "per_area_of_the_cross_section_per_fOhm_m2": 0.153, "the_bulk's_per_fOhm_m2": 0.0755, "over_the_bulk's": 2.03, "quanta_with_the_chemical_potential_shifted_by_eV": {"-0.2": 2.53, "-0.1": 2.19, "+0.1": 3.44, "+0.2": 2.74}, "percent_in_the_up_spin": 34, "conductivity_over_the_bulk's_if_all_states_had_one_lifetime": 1.39}, "[1-21]": {"in_quanta_of_2e2_over_h_per_nm_of_width": 2.51, "per_area_of_the_cross_section_per_fOhm_m2": 0.151, "the_bulk's_per_fOhm_m2": 0.0762, "over_the_bulk's": 1.99, "quanta_with_the_chemical_potential_shifted_by_eV": {"-0.2": 2.51, "-0.1": 2.17, "+0.1": 3.4, "+0.2": 2.74}, "percent_in_the_up_spin": 33, "conductivity_over_the_bulk's_if_all_states_had_one_lifetime": 1.39}}, "density_of_states_at_the_chemical_potential_per_eV_and_atom_of_the_conductor": 0.432, "the_bulk's_density_of_states": 0.172, "mean_of_the_two_faces'_work_functions_eV": 4.7, "excess_energy_eV_per_atom": 0.225, "excess_energy_per_nominal_surface_J_m2": 2.1, "moments_in_the_atoms'_spheres_muB": {"least": -0.11, "most": 0.56, "sum": 4.63}}, "PBEsol+SOC": {"no_result": "It's magnetic in PBEsol, and we added spin–orbit coupling only where there are no moments."}}, "agreement_on_the_conductance_per_area": {"[10-1]": {"range_across_methods_as_percent_of_their_mean": 97, "it_is": "within 3% of the bulk's in at least one method"}, "[1-21]": {"range_across_methods_as_percent_of_their_mean": 98, "it_is": "within 3% of the bulk's in at least one method"}}, "inside_the_film": {"about": "In r²SCAN. The shares of the conductance along [10-1] weigh each state by its projections on the atoms' spheres, which favour d orbitals.", "layers": 20, "spacings_of_the_top_layers_in_the_bulk_and_here_A": [[0.71, 0.479], [0.764, 0.734], [0.819, 0.936]], "percent_of_the_conductance_by_layer_from_the_top": [["Co", 3.6], ["Si3", 2.5], ["Co3", 8.5], ["Si", 0.3], ["Co", 6.9], ["Si3", 0.8], ["Co3", 12.1], ["Si", 0.2], ["Co", 2.7], ["Si3", 0.6], ["Co3", 12.7], ["Si", 0.4], ["Co", 4.0], ["Si3", 1.0], ["Co3", 13.9], ["Si", 0.8], ["Co", 3.6], ["Si3", 2.1], ["Co3", 20.8], ["Si", 2.4]]}, "structure_in_r²SCAN": {"repeat_A": [[6.1989, 0.0, 0.0], [3.0995, 5.3684, 0.0]], "currents'_directions": {"[10-1]": [1.0, 0.0, 0.0], "[1-21]": [0.0, -1.0, 0.0]}, "atoms_A": [["Si", 3.099, 1.789, 7.504], ["Co", 2.488, 3.973, 8.413], ["Co", 1.514, 0.169, 8.413], ["Co", 5.296, 1.227, 8.413], ["Si", 6.743, 5.026, 8.873], ["Si", 4.674, 3.327, 8.873], ["Si", 7.18, 2.384, 8.873], ["Co", 3.099, 1.789, 9.848], ["Si", 0.0, 0.0, 10.067], ["Co", 5.512, 2.211, 10.826], ["Co", 7.727, 3.668, 10.826], ["Co", 5.358, 4.858, 10.826], ["Si", 3.675, 3.261, 11.601], ["Si", 1.538, 1.552, 11.601], ["Si", 4.086, 0.556, 11.601], ["Co", 0.0, 0.0, 12.327], ["Si", 6.199, 3.579, 12.557], ["Co", 2.449, 0.373, 13.381], ["Co", 4.651, 1.935, 13.381], ["Co", 2.198, 3.061, 13.381], ["Si", 6.782, 1.461, 14.142], ["Si", 7.742, 5.142, 14.142], ["Si", 4.074, 4.133, 14.142], ["Co", 6.199, 3.579, 14.87], ["Si", 3.099, 1.789, 15.087], ["Co", 2.449, 3.95, 15.911], ["Co", 1.553, 0.146, 15.911], ["Co", 5.296, 1.272, 15.911], ["Si", 6.779, 5.031, 16.694], ["Si", 4.652, 3.356, 16.694], ["Si", 7.166, 2.351, 16.694], ["Co", 3.099, 1.789, 17.364], ["Si", 0.0, 0.0, 17.564], ["Co", 5.548, 2.197, 18.5], ["Co", 7.721, 3.706, 18.5], ["Co", 5.328, 4.834, 18.5], ["Si", 3.68, 3.274, 19.234], ["Si", 1.524, 1.55, 19.234], ["Si", 4.095, 0.545, 19.234], ["Co", 0.0, 0.0, 19.713]], "their_moments_muB": [0.01, 0.82, 0.82, 0.82, -0.03, -0.03, -0.03, 0.81, -0.03, 0.43, 0.43, 0.43, 0.0, 0.0, 0.0, -0.29, -0.01, -0.1, -0.1, -0.1, 0.0, 0.0, 0.0, 0.02, 0.0, -0.01, -0.01, -0.01, 0.0, 0.0, 0.0, -0.52, 0.0, 0.85, 0.85, 0.85, -0.03, -0.03, -0.03, 0.71]}, "notes_on_the_results": {"doubts": ["It has moments in r²SCAN, unlike the bulk in these runs. r²SCAN tends to overestimate a metal's moments, so they may be too large or spurious.", "The methods differ by over half on the largest moment, which is part of their spread."]}, "run_times": ["r²SCAN relaxation of a bulk crystal, in VASP, 2 runs (8 atoms): 38 to 70 s each on 16 vCPUs (AMD EPYC).", "r²SCAN bands of a bulk crystal, in VASP (8 atoms): 986 s on 32 vCPUs (Intel Xeon).", "PBEsol relaxation of a bulk crystal, in VASP, 2 runs (8 atoms): 15 to 37 s each on 16 vCPUs (AMD EPYC).", "PBEsol bands of a bulk crystal, in VASP (8 atoms): 560 s on 32 vCPUs (AMD EPYC).", "RPBE relaxation of a bulk crystal, in VASP, 2 runs (8 atoms): 25 to 71 s each on 16 vCPUs (AMD EPYC).", "RPBE bands of a bulk crystal, in VASP (8 atoms): 476 s on 32 vCPUs (Intel Xeon).", "PBEsol bands with spin–orbit coupling of a bulk crystal, in VASP (8 atoms): 2,521 s on 32 vCPUs (AMD EPYC).", "PBEsol relaxation of a film, in VASP, 2 runs (40 atoms): 1,231 to 4,966 s each on 32 vCPUs (Intel Xeon).", "r²SCAN relaxation of a film, in VASP, 2 runs (40 atoms): 1,285 to 3,849 s each on 32 vCPUs (AMD EPYC, Intel Xeon).", "r²SCAN single point of a film, in VASP, 3 runs (40 atoms): 2,460 to 8,092 s each on 32 vCPUs (AMD EPYC, Intel Xeon).", "r²SCAN relaxation of a film, in VASP, which ended unfinished (40 atoms): 6,535 s on 32 vCPUs (Intel Xeon).", "r²SCAN bands of a film, in VASP (40 atoms): 6,038 s on 32 vCPUs (AMD EPYC).", "r²SCAN single point of a bulk crystal, in VASP (8 atoms): 308 s on 16 vCPUs (AMD EPYC).", "PBEsol bands of a film, in VASP (40 atoms): 6,724 s on 32 vCPUs (Intel Xeon).", "PBEsol single point of a film, in VASP (40 atoms): 1,382 s on 32 vCPUs (AMD EPYC).", "PBEsol single point of a bulk crystal, in VASP (8 atoms): 90 s on 16 vCPUs (Intel Xeon).", "RPBE bands of a film, in VASP (40 atoms): 3,399 s on 32 vCPUs (AMD EPYC).", "RPBE single point of a film, in VASP (40 atoms): 2,036 s on 32 vCPUs (AMD EPYC).", "RPBE single point of a bulk crystal, in VASP (8 atoms): 104 s on 16 vCPUs (Intel Xeon)."]}